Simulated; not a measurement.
{"formula": "NiPtSe4", "space_group": "P2/m", "property": "orbital make-up of the electronic states", "method": {"name": "r²SCAN+rVV10, with Löwdin's projections of the states", "program": "our DFT code", "known_error": "In our tests on 61 crystals, our DFT code and VASP agreed within 0.05 eV on a centre and 1 point on a share nine times in ten, but another choice of orbitals often changes a share by 10 to 60% of itself, and typically moves a centre by 0.1 eV, or by 0.3 for an early metal's d and 0.7 for a metal's p."}, "notes": ["Our DFT code projects the states on free atoms' orbitals, made orthogonal by Löwdin's method, and our own script averages over energy, so counts and shares are approximate.", "A shell's centre is the mean energy of the middle 80% of its filled states, over all its element's atoms, and its marks are the means around their 10% and 90% points. Its count includes its share of the bonds, so a formally empty shell has one too.", "Energies are from the Fermi level, and states are counted down to −12 eV, or −17 for Se 4p. A shell may have gaps between its marks, so its centre is a mean and needn't be a level. Weight in a distant band can pull a mark far out, and the centre too.", "Densities of states are of both spins, and are converged to about 5%, except beside narrow peaks and in dips. Those at the Fermi level are averaged over about 0.1 eV, so beside a steep edge they take in its tail.", "The rest of the states lies in shells that aren't named, such as most elements' outer s, or in no orbital, as between the atoms. Most metals' empty p shells aren't projected on, so their neighbours' counts and shares take in part of that weight.", "These states are calculated without spin–orbit coupling, which would split Pt 5d and Se 4p."], "caution": "The crystal's structure or ground state is in some doubt; see the notes after the results.", "values": {"filled_shells": {"Ni 3d": {"electrons_per_atom": 8.6, "centre_eV": -2.83, "lower_mark_eV": -4.5, "upper_mark_eV": -1.7}, "Pt 5d": {"electrons_per_atom": 8.4, "centre_eV": -4.41, "lower_mark_eV": -6.3, "upper_mark_eV": -2.2}, "Se 4p": {"electrons_per_atom": 4.3, "centre_eV": -3.84, "lower_mark_eV": -6.5, "upper_mark_eV": -1.1}}, "states_at_the_fermi_level_per_eV_per_atom": 0.32, "mean_states_per_eV_per_atom_in_ranges_from_the_fermi_level": {"−1.5 to 0 eV": 0.39, "−0.3 to 0 eV": 0.25, "0 to 0.3 eV": 0.45, "0 to 1.5 eV": 0.53}, "shares_at_the_fermi_level_percent": {"Se 4p": 64, "Ni 3d": 23, "Pt 5d": 7, "the rest": 5}, "states_at_the_fermi_level_per_eV_per_atom_of_its_element": {"Ni 3d": 0.44, "Pt 5d": 0.14, "Se 4p": 0.31}}, "structure": {"cell": {"a": 5.066, "b": 3.649, "c": 6.319, "beta": 90.2}, "sites": [["Ni", "1a", 0, 0, 0], ["Pt", "1f", 0, 0.5, 0.5], ["Se", "2m", 0.2576, 0, 0.6758], ["Se", "2n", 0.2402, 0.5, 0.1562]], "relaxed_in": "r²SCAN+rVV10", "starting_structure": "a calculated one from the Alexandria database"}, "ground_state": {"method": "r²SCAN+rVV10", "program": "our DFT code", "energy_above_hull_meV_per_atom": 19, "magnetic_order": "ferromagnetic", "kind_of_order_is_decided_in_this_method": false}, "notes_on_the_results": {"notes": ["Within 1.5 eV of the Fermi level the density of states, per eV and atom and averaged over about 0.1 eV, is highest (0.73) at the lower end of that range. Within 1.5 eV of the Fermi level it is lowest (0.21) at −0.50 eV.", "The remaining notes are on the crystal's structure and ground state.", "The magnetic order is undecided, since the lowest states are too close to rank with confidence. DFT often gives a metal weak moments that the real one lacks, so this one's may not be real."]}, "run_times": {"this_property": ["Our DFT code, r²SCAN+rVV10 single point with density of states (6 atoms, 420 k-points, 2,574-point k-mesh for the density of states, spin-polarised): 71 s on 16 vCPUs (AMD EPYC)."]}}